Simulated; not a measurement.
{"formula": "C18H10Cl2N2", "space_group": "P2_1/c", "property": "spin–orbit splittings at the band edges", "method": {"name": "r²SCAN with spin–orbit coupling", "program": "dft", "known_error": "In our tests on 11 semiconductors with no atom heavier than tellurium, r²SCAN's split-off energies were typically 5% under the measured ones (in Carrier and Wei, arXiv:cond-mat/0403409), while its gaps are usually too narrow, and its spin splittings have had only one test against measurement (Sakano et al., arXiv:1205.3005)."}, "notes": ["The bands, and so the gap, were made self-consistent with spin–orbit coupling, with no atom moved.", "The crystal has an inversion, which with time reversal keeps every level twofold, so no band's spins are split.", "Coordinates of k are in the reciprocal axes of the conventional cell.", "The remaining notes are on the crystal's structure and ground state.", "In a crystal of molecules, the gap in r²SCAN+rVV10 was typically 35 to 45% narrower than by G₀W₀ in our tests."], "values": {"r²SCAN_gap_without_the_coupling_eV": 2.25, "r²SCAN_gap_with_the_coupling_eV": 2.25, "valence_top_at": "zone-boundary point k = (0.5, 0, 0)", "conduction_bottom_at": "near k = (0, 0.42, 0)", "valence_spin_splitting_meV": 0, "valence_spin_splitting_coefficient_α_eV_Å": 0, "conduction_spin_splitting_meV": 0, "conduction_spin_splitting_coefficient_α_eV_Å": 0}, "structure": {"cell": {"a": 14.649, "b": 5.768, "c": 7.663, "beta": 100.07}, "sites": [["C", "4e", 0.04, 0.2201, 0.463], ["C", "4e", 0.0503, 0.6594, 0.1105], ["C", "4e", 0.0907, 0.0574, 0.5753], ["C", "4e", 0.1846, 0.0542, 0.6709], ["C", "4e", 0.197, 0.6618, 0.2602], ["C", "4e", 0.2583, 0.2104, 0.6837], ["C", "4e", 0.2815, 0.7238, 0.3626], ["C", "4e", 0.3422, 0.1449, 0.7851], ["C", "4e", 0.3544, 0.5684, 0.3733], ["H", "4e", 0.0697, 0.1147, 0.9352], ["H", "4e", 0.1037, 0.5598, 0.7769], ["H", "4e", 0.2514, 0.1245, 0.115], ["H", "4e", 0.2913, 0.611, 0.9304], ["H", "4e", 0.4212, 0.6121, 0.4506], ["N", "4e", 0.116, 0.7125, 0.7207], ["Cl", "4e", 0.4361, 0.1664, 0.3057]], "relaxed_in": "r²SCAN+rVV10", "starting_structure": "a measured one from the Crystallography Open Database"}, "ground_state": {"method": "r²SCAN+rVV10", "program": "dft", "energy_above_hull_meV_per_atom": 255, "magnetic_order": "none"}, "notes_on_the_results": {"notes": ["Without the coupling, neither edge is a threefold level that lies clear of the other bands, so no split-off energy is given."]}, "run_times": {"this_property": ["r²SCAN single point, 2 runs (64 atoms): 13 s (18 k-points) and 35 s (72 k-points) on 16 vCPUs (Intel Xeon).", "r²SCAN single point with band energies, 2 runs (64 atoms, 18 k-points): 18 s (bands at 69 k-points) and 45 s (bands at 90 k-points) on 16 vCPUs.", "r²SCAN+SOC single point with band energies (64 atoms, 18 k-points, with a search for the band edges over many further k-points): 44 s on 16 vCPUs (Intel Xeon).", "Together these used 41 vCPU-minutes."]}}